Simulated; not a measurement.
{"film": "amorphous In–Ga–Zn oxide (In:Ga:Zn = 10:1:1)", "defect": "one added H", "method": "Plane-wave PAW DFT in VASP 6.6.1, with the potentials In_d, Ga_d_GW, Zn, O and H, at 450 eV, in a periodic amorphous cell of about 72 metal atoms, made self-consistent at the one k-point (¼, ¼, ¼). Each run begins with a rough one in PBEsol, which in a charged cell gives a BRMIX warning, as it starts from neutral atoms. Every run is a single point at a structure that r²SCAN relaxed in our DFT code, in a cell that a learned potential had quenched. A defect's structure is a minimum from a search about one site. It needn't be the lowest there, nor its charge the stable one. The cell has one defect for about 100 O, and a uniform background cancels any charge. Its O are matched to the perfect film's by the least movement, which also names any vacant site, and a distance from the defect is from the nearest of that site and its H. r²SCAN and LAK are meta-GGAs, and HSE06 is a screened hybrid. A quadrupole coupling, as NMR sees it, is C_Q = eQV_zz/h, where V_zz is the largest principal value in size of the electric field gradient at the nucleus, with the atoms at rest and no spin. η is that tensor's asymmetry, from 0 to 1, and near 1 the sign of C_Q means little. Q is 2.85783 for ²H, −25.58 for ¹⁷O, 772 for ¹¹⁵In, 107 for ⁷¹Ga and 122 for ⁶⁷Zn, in mb (Pyykkö, Mol. Phys. 116, 1328, 2018), the last good to 8%. The cores are frozen, so their polarisation is left out. The atoms described are any H, any hydroxyl's O, the nearest metal to any H on metal and, where electrons are trapped, the nearby metal or pair of metals whose spheres gain most s electrons in r²SCAN. Beside an H, those must also match the metals that hold the electrons in our DFT code. If that leaves no O or no metal, the most changed one is added, which is that within 4 Å whose 1s level the defect moves most, up or down. In, Ga and Zn count as bonded to O within 2.65, 2.35 and 2.5 Å, and to H within 2.45, 2.2 and 2.25, and H to O within 1.3.", "film's_making": "The film is modelled by 7 cubic, periodic and stoichiometric cells of 177 atoms, with no surface and no hydrogen of their own. A learned potential cooled each from a melt, at 30 K/ps from 1,900 to 700 K, at no pressure. Most compositions were cooled more slowly, but those like this one then tend to crystallise. 1 more of this film's cells was dropped for beginning to crystallise. r²SCAN relaxed the cells to zero pressure, though a cube keeps a shear stress of about 1 GPa, and aged them: it put a vacancy (neutral, and +2) or a proton at each O, or a hydride beside each metal atom, relaxed, undid that and relaxed again, and kept any form that was over 0.04 eV lower with no O–O or metal–metal bond. A wider search can still find lower ones. A sputtered or ALD film isn't made so, and its structure may differ.", "known_errors": "Against PySCF's r²SCAN with all electrons in 11 small molecules, the gradients at In, Ga and Zn were on average 10 to 12% too small with the usual potentials, and 2 to 4% with semicore ones, which free the next s and p shells. With either they were about 4% too small at O, and 3% too large at H. In four cells of amorphous InGaZnO₄, semicore potentials raised In's by 10%, Ga's by 9% and Zn's by 4%. No value here is corrected for that. In five defects' cells with the usual potentials, a cutoff of 600 eV or four k-points moved an element's in r²SCAN by under 1% on average. No larger cell was tried, and no second code has repeated a film.", "lab_check": "Against seven measured couplings of Zn, Ga and O in crystalline oxides and hydroxides, r²SCAN's median miss was 20%, which misses our bar of 15%, LAK's 20% and HSE06's 18%. r²SCAN's were 20 to 26% too small at three Ga, 43% at the one Zn, and up to 17% too large at three O. With semicore potentials, which we tried afterwards, its median miss was 18%. We found none at In or H, or in a film.", "series": "Quadrupole couplings: added H atoms in amorphous In–Ga–Zn oxide (In:Ga:Zn = 10:1:1)", "cell": {"name": "cell 6, site 122", "atoms_with_no_defect": "In60 Ga6 Zn6 O105", "side_Å": 13.31, "film's_density_g/cm³": 6.57}, "charge": "+1", "hydrogen_is": "a hydroxyl", "atoms_within_4_Å_of_the_defect_or_described_below,_by_their_numbers_in_this_cell,_xyz_in_Å": "H 177: 0.00 0.00 0.00; O 106: -0.69 -0.68 -0.07; Zn 69: 0.28 -2.47 0.14; O 81: 0.77 2.48 -0.04; In 15: -1.89 -0.49 1.86; O 122: 1.89 -1.72 -0.84; O 92: 2.27 -0.05 1.54; In 5: -1.76 -0.64 -2.05; O 171: -0.35 0.64 2.69; In 3: 1.21 1.55 -2.05; O 123: -0.19 0.40 -2.95; O 102: -2.84 0.85 -1.14; O 100: -0.81 -2.53 1.95; Ga 61: 2.88 -1.56 0.76; In 36: -0.09 2.69 2.01; O 121: 3.08 1.32 -1.12; In 30: 2.90 1.86 0.90; O 157: -0.60 -2.23 -2.98; O 89: -3.35 -1.62 1.03; Ga 65: 0.90 -1.14 -3.60; In 48: 1.70 0.33 3.50; O 78: 2.05 -3.12 1.42", "nuclei": [{"nucleus": "²H of atom 177", "is": "a hydroxyl's H", "neighbours_(and_how_many_O_each_metal_has)": "nearest O at 0.968 and 2.60 Å; its O has Zn at 2.05 Å (5 O), In at 2.26 Å (6 O), In at 2.27 Å (6 O)", "C_Q_MHz": {"r²SCAN": 0.298, "LAK": 0.299, "HSE06": 0.299}, "η": {"r²SCAN": 0.03, "LAK": 0.03, "HSE06": 0.03}}, {"nucleus": "¹⁷O of atom 106", "is": "a hydroxyl's O", "neighbours_(and_how_many_O_each_metal_has)": "Zn at 2.05 Å (5 O), In at 2.26 Å (6 O), In at 2.27 Å (6 O); H at 0.968 Å", "from_the_defect_Å": 0.97, "in_the_perfect_film": "Zn at 1.91 Å (4 O), In at 2.11 Å (6 O), In at 2.14 Å (6 O)", "moved_from_there_Å": 0.2, "in_the_perfect_film_in_r²SCAN": {"C_Q_MHz": -2.86, "η": 0.63}, "C_Q_MHz": {"r²SCAN": -6.75, "LAK": -7.07, "HSE06": -6.71}, "η": {"r²SCAN": 0.23, "LAK": 0.21, "HSE06": 0.24}}, {"nucleus": "¹¹⁵In of atom 5", "is": "the most changed metal within 4 Å", "neighbours": "O at 2.05, 2.09, 2.14, 2.18, 2.23 and 2.26 Å; nearest metal In at 3.06 Å", "from_the_defect_Å": 2.78, "in_the_perfect_film": "O at 2.07, 2.11, 2.11, 2.18, 2.20 and 2.26 Å; nearest metal In at 3.03 Å", "moved_from_there_Å": 0.06, "in_the_perfect_film_in_r²SCAN": {"C_Q_MHz": -90, "η": 0.81}, "C_Q_MHz": {"r²SCAN": 223, "LAK": 223, "HSE06": 234}, "η": {"r²SCAN": 0.44, "LAK": 0.44, "HSE06": 0.46}}], "other_atoms_within_4_Å": {"columns": "the atom (and its neighbours), its distance from the defect in Å, C_Q in MHz in the perfect film in r²SCAN, the same here in r²SCAN, LAK and HSE06, and η here in r²SCAN", "rows": ["Zn 69 (5 O, was 4 O) 2.49 25.0 -15.6 -16.0 -16.2 0.78", "O 81 (In4) 2.60 3.38 2.83 2.56 3.06 0.51", "In 15 (6 O) 2.69 322 -353 -354 -373 0.70", "O 122 (Ga2Zn) 2.69 4.59 3.58 3.38 3.69 0.34", "O 92 (In2Ga) 2.75 5.26 4.84 4.45 5.10 0.47", "O 171 (In4) 2.78 2.91 3.15 2.98 3.26 0.20", "In 3 (5 O) 2.84 -330 -334 -331 -352 0.43", "O 123 (In3Ga) 2.98 -2.71 -2.42 -2.21 -2.60 0.55", "O 102 (In3) 3.18 -4.93 4.60 4.23 4.84 0.88", "O 100 (In3Zn) 3.30 -2.57 2.36 2.24 2.49 0.74", "Ga 61 (4 O) 3.36 15.4 19.0 19.1 19.7 0.33", "In 36 (5 O) 3.36 264 241 236 257 0.65", "O 121 (In4) 3.54 1.90 1.58 1.44 1.68 0.89", "In 30 (6 O) 3.56 286 241 240 253 0.48", "O 157 (In3Ga) 3.77 3.47 3.28 3.12 3.38 0.45", "O 89 (In3Zn) 3.86 4.24 4.22 3.86 4.49 0.36", "Ga 65 (5 O) 3.88 23.5 24.2 24.3 24.9 0.12", "In 48 (6 O) 3.91 -159 -170 -168 -180 0.21", "O 78 (In2GaZn, was In3Ga) 4.00 3.38 3.03 2.81 3.20 0.45"]}, "run_times": ["r²SCAN ground state, with core levels and field gradients, in VASP, 2 runs (177 to 178 atoms): 793 to 1,116 s each on 16 vCPUs (AMD EPYC, Intel Xeon).", "LAK ground state, with core levels and field gradients, in VASP (178 atoms): 705 s on 16 vCPUs (AMD EPYC).", "HSE06 ground state, with core levels and field gradients, in VASP (178 atoms): 3,227 s on 16 vCPUs (AMD EPYC)."]}